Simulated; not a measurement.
{"compound": "Ga2(NMe2)4(Me)2", "formula": "C10H30Ga2N4", "g_per_mol": 345.8, "ligands_with_charges_guessed_from_their_bond_lengths": {"NMe2": "C[N-]C, bound 2 by 1 N, 2 by 1 N to 2 metal atoms", "Me": "[CH3-], bound by 1 C"}, "crystal": "The start is a measured structure (at 173 K, Jolin A. Jegier et al., 2001, doi:10.1021/ic010724r; COD 4320545). Some of its sites were disordered, and only one of each was kept. As it's used here, it's in P2_1/c and is made of molecules, with 4 C10H30Ga2N4 in a primitive cell.", "method": "Plane-wave PAW DFT in VASP 6.6.1, at 520 eV, without spin–orbit coupling. rev-vdW-DF2 relaxed the crystal, with its cell and in its starting symmetry unless a mode at Γ proved clearly unstable, and the free molecule. r²SCAN-D4, r²SCAN+rVV10 and, in all but the dearest crystals, PBE0-D4 are single points on those structures. The compound is taken to stay this crystal and to evaporate whole: melting, other crystal forms, the loss of a ligand and decomposition weren't calculated, so a value doesn't show that it can be sublimed. Each molecule is in a cube that keeps it over 9 Å from its images, with a dipole correction. The crystal's k-mesh is 2×2×1 for its energies, in a primitive cell of 8.5×12.4×15.2 Å, and repeats over at least 10.5 Å for its relaxation. PBE0's exact exchange is cut off at 7 Å in both phases. No other size of molecule was tried in the vapour. Every method shares rev-vdW-DF2's harmonic vibrations. The crystal has no thermal expansion or disorder, which overstates the entropy of sublimation and the pressure. The gas is ideal, with one conformer and any mirror image. Above its melting point the real pressure is the liquid's, which is lower. The vibrations come from finite differences, of 0.007 Å in the gas and 0.015 Å in the crystal, in a cell of 368 atoms at one k-point, with Phonopy and no dipole–dipole correction. Imaginary modes count as real, and none as under 8 cm⁻¹. By our own approximation, each group that can turn has a weak further spring, so that its entropy tends to a free rotor's and doesn't grow without limit.", "known_errors": ["In a check against measurements, rev-vdW-DF2 met our marks for enthalpies and temperatures, but missed our mark for changes between like compounds. They're mostly halides, carbonyls, cyclopentadienyls and β-diketonates, with no amide or alkoxide. Some vibrations, single points and gases' shapes were redone after its first scores.", "On 69 measured crystals the enthalpy's mean error was 13% in rev-vdW-DF2, 13% in r²SCAN-D4, 19% in r²SCAN+rVV10 and 11% in PBE0-D4, with biases of +8%, +3%, +17% and +3%. Part of that is the measurements', as two of one compound differ by 13% on average, in the 39 that have several. In rev-vdW-DF2 the change between 92 like pairs was off by 14 kJ/mol (81% of its mean size), with the right sign in 40 of the 53 changes of 10 kJ/mol or more.", "On 29, the kelvins at which a measured pressure is reached were off by 8%, 12%, 8% and 12%, in that order of methods, and the pressures by a mean 1.0, 1.6, 1.0 and 1.7 powers of ten. For the 16 metal-organics, hypothetical packings included, log10 of the calculated pressure over the measured one averaged +1.2, +1.9, +0.1 and +2.4, and 9 M(acac)3's entropies of sublimation were 12 to 20% too high, which r²SCAN+rVV10's high enthalpies offset.", "Hypothetical packings were off by 24% in 25 enthalpies and 15% in 6 temperatures, in rev-vdW-DF2. The worst temperature, ZrBr4's, was off by -44%.", "A second DFT program, our DFT code, repeated 44 early crystals' static energies on the same structures. It differed by a mean 1.5% in r²SCAN+rVV10, but was always lower in rev-vdW-DF2: by 4 to 7% for compounds with carbon, and by up to 18% for halides.", "In small crystals, 680 eV (six tested) or finer grids (five) moved the static energies by 0.6% at most. Another 3 Å on the least vacuum and the mesh's least repeat (eleven) moved them by up to 0.3%, or 2% in SbI3. A larger cell for the vibrations moved six crystals' entropies by up to 1.6%, and their lowest optical modes by up to 7%, but in 39 whose first cell had forces of over 0.04 eV/Å it moved the entropy by up to 6%, and in 17 of those a low mode by 10 to 58%. ", "For a random 30 early molecules of over 35 atoms, a longer search of the gas's shapes, from another seed, gained at most 0.6 kJ/mol (0.3% of the static energy). "], "spin": {"net_unpaired_electrons": "0", "about": "No other spin of the crystal's own molecule was calculated. The monomer's spin was chosen separately."}, "sublimation": [{"change": "Ga2(NMe2)4(Me)2, crystal → Ga2(NMe2)4(Me)2, gas", "static_energy_kJ_per_mol": {"rev-vdW-DF2": 106.7, "r²SCAN-D4": 103.3, "r²SCAN+rVV10": 113.6, "PBE0-D4": 97.1, "range": "16.5 kJ/mol, 16% of their mean size"}, "enthalpy_at_298_K_kJ_per_mol": {"rev-vdW-DF2": 103.3, "r²SCAN-D4": 99.8, "r²SCAN+rVV10": 110.1, "PBE0-D4": 93.7, "range": "16.4 kJ/mol, 16% of their mean size"}, "entropy_at_298_K_and_1_bar_J_per_mol_K": 234, "zero_point_change_kJ_per_mol": -2.8}, {"change": "1/2 Ga2(NMe2)4(Me)2, crystal → GaC5H15N2 (the monomer), gas", "static_energy_kJ_per_mol": {"rev-vdW-DF2": 133.1, "r²SCAN-D4": 141.1, "r²SCAN+rVV10": 148.5, "PBE0-D4": 136.8, "range": "15.4 kJ/mol, 11% of their mean size"}, "enthalpy_at_298_K_kJ_per_mol": {"rev-vdW-DF2": 127.8, "r²SCAN-D4": 135.8, "r²SCAN+rVV10": 143.2, "PBE0-D4": 131.5, "range": "15.4 kJ/mol, 11% of their mean size"}, "entropy_at_298_K_and_1_bar_J_per_mol_K": 225, "zero_point_change_kJ_per_mol": -5.3}], "vapour_pressure_over_the_crystal": {"°C": [25, 75, 125], "log10_Pa": {"r²SCAN-D4": [-0.2, 2.3, 4.1], "r²SCAN+rVV10": [-2.1, 0.7, 2.8], "PBE0-D4": [0.8, 3.2, 4.9]}, "K_at_which_it_is_133_Pa_(1_Torr)": {"rev-vdW-DF2": 357, "r²SCAN-D4": 345, "r²SCAN+rVV10": 381, "PBE0-D4": 324, "range": "57 K, 16% of their mean size"}, "share_of_the_molecules_there": {"Ga2(NMe2)4(Me)2": {"rev-vdW-DF2": 1.0, "r²SCAN-D4": 1.0, "r²SCAN+rVV10": 1.0, "PBE0-D4": 1.0}, "GaC5H15N2 (the monomer)": {"rev-vdW-DF2": 8.8e-05, "r²SCAN-D4": 1.2e-06, "r²SCAN+rVV10": 1e-05, "PBE0-D4": 2.6e-07}}}, "parts_of_the_first_static_energy_kJ_per_mol": {"parting_the_rigid_molecules_in_rev-vdW-DF2": 108.8, "their_relaxing_in_the_gas_in_rev-vdW-DF2": -2.1, "the_D4_term_of_r²SCAN-D4": 68.1, "the_D4_term_of_PBE0-D4": 109.2}, "in_rev-vdW-DF2": {"mean_bonds_Å": {"measured": {"Ga–N": 1.962, "Ga–C": 1.974}, "relaxed_crystal": {"Ga–N": 1.988, "Ga–C": 1.975}, "gas": {"Ga–N": 1.988, "Ga–C": 1.973}}, "crystal": {"density_g_per_cm3": 1.434, "short_contacts_between_molecules_Å": {"C···H": 2.67, "H···H": 2.12, "N···H": 2.67, "Ga···C": 4.12}, "lowest_optical_modes_at_Γ_cm-1": "21 23 26 29 31 33 34 34 35 35 40 41", "space_group": "P2_1/c", "hall_symbol": "-P 2ybc", "cell_Å_and_degrees": [8.531, 15.182, 14.814, 90.0, 123.374, 90.0], "fractional_sites": "Ga 0.0260 0.1640 0.2330; Ga 0.3804 0.0769 0.2890; N 0.7968 0.1099 0.1333; N 0.6224 0.1199 0.3884; N 0.2189 0.0816 0.3515; N 0.1976 0.1666 0.1766; C 0.6245 0.1458 0.1147; C 0.7712 0.0212 0.0923; C 0.7790 0.0798 0.3913; C 0.6700 0.2072 0.4349; C 0.1461 0.9937 0.3528; C 0.3066 0.1212 0.4599; C 0.2768 0.2551 0.1856; C 0.1107 0.1352 0.0646; C 0.0086 0.2781 0.2903; C 0.3669 0.9606 0.2247; H 0.5114 0.1468 0.0268; H 0.6446 0.2140 0.1447; H 0.5684 0.1068 0.1548; H 0.6634 0.0185 0.0040; H 0.7237 0.9747 0.1312; H 0.9020 0.9941 0.1055; H 0.9044 0.0759 0.4756; H 0.8229 0.1170 0.3439; H 0.7449 0.0120 0.3591; H 0.7922 0.2053 0.5205; H 0.5536 0.2379 0.4353; H 0.7090 0.2531 0.3915; H 0.0291 0.9992 0.3643; H 0.2572 0.9532 0.4198; H 0.0938 0.9595 0.2761; H 0.2063 0.1224 0.4851; H 0.3510 0.1894 0.4606; H 0.4310 0.0830 0.5205; H 0.1664 0.3012 0.1273; H 0.3878 0.2527 0.1687; H 0.3387 0.2823 0.2672; H 0.0575 0.0677 0.0559; H 0.2141 0.1353 0.0416; H 0.9917 0.1776 0.0072; H 0.9632 0.2681 0.3463; H 0.9031 0.3196 0.2234; H 0.1424 0.3143 0.3336; H 0.4396 0.9623 0.1821; H 0.2216 0.9391 0.1663; H 0.4349 0.9099 0.2882"}, "gas": {"Ga2(NMe2)4(Me)2": {"search": "The learned potential OrbMol-v2 relaxed 32 shaken starts, with any groups turned, and no other isomer tried. DFT relaxed the shape that it has in the crystal's start, and the potential's lowest. They ended within 0.3 kJ/mol.", "ligand_atoms_at_bonding_distance": "Ga has 1 C and 3 N (×2)", "dipole_D": 0.35, "symmetry_within_0.3_Å": {"symmetry_number": 1}, "lowest_modes_cm-1": "25 32 32 67 74 88 102 105 120 125 130 144", "structure_Å": "Ga 1.227 0.077 -0.905; Ga -1.173 -0.071 0.854; N 1.508 1.689 -1.795; N -1.744 -1.543 1.849; N 0.817 0.364 1.084; N -0.714 -0.560 -1.079; C 2.651 1.858 -2.667; C 0.704 2.885 -1.725; C -2.893 -1.417 2.722; C -1.098 -2.824 2.010; C 1.054 1.732 1.580; C 1.550 -0.580 1.947; C -0.803 -1.999 -1.385; C -1.530 0.177 -2.062; C 2.542 -1.358 -1.222; C -2.305 1.541 0.972; H 2.345 2.108 -3.707; H 3.254 0.940 -2.711; H 3.317 2.681 -2.326; H 0.311 3.183 -2.723; H 1.280 3.756 -1.340; H -0.164 2.752 -1.062; H -3.650 -2.205 2.518; H -3.386 -0.442 2.592; H -2.618 -1.513 3.797; H -0.730 -2.985 3.049; H -0.233 -2.933 1.340; H -1.792 -3.664 1.787; H 2.125 1.995 1.513; H 0.745 1.821 2.639; H 0.487 2.465 0.994; H 1.156 -0.558 2.979; H 2.625 -0.324 1.982; H 1.458 -1.607 1.571; H -0.509 -2.194 -2.434; H -1.833 -2.372 -1.238; H -0.135 -2.580 -0.736; H -1.530 1.251 -1.845; H -2.577 -0.180 -2.045; H -1.135 0.035 -3.085; H 3.550 -1.028 -0.928; H 2.573 -1.625 -2.289; H 2.309 -2.270 -0.654; H -1.932 2.365 0.347; H -2.351 1.904 2.010; H -3.332 1.314 0.647"}, "GaC5H15N2 (the monomer)": {"search": "The learned potential OrbMol-v2 relaxed 40 shaken starts, with its groups turned and its ligands swung about the metal. DFT relaxed the shape that it has in the crystal's start, and the potential's lowest. They ended within 0.3 kJ/mol.", "net_unpaired_electrons": 0, "ligand_atoms_at_bonding_distance": "Ga has 1 C and 2 N", "dipole_D": 0.23, "symmetry_within_0.3_Å": {"symmetry_number": 1, "is_chiral": true}, "lowest_modes_cm-1": "23i 54 66 104 106 125 148 149 223 234 242 261", "structure_Å": "Ga -0.348 0.005 0.275; N -0.381 0.960 -1.293; N 1.163 -0.960 0.673; C -1.628 1.425 -1.868; C 0.771 1.343 -2.083; C 1.406 -1.459 2.013; C 2.202 -1.345 -0.259; C -1.873 0.013 1.503; H -1.633 2.528 -1.991; H -2.482 1.153 -1.230; H -1.809 0.987 -2.872; H 0.772 2.437 -2.270; H 0.785 0.848 -3.078; H 1.707 1.097 -1.565; H 2.344 -1.049 2.442; H 1.502 -2.565 2.024; H 0.584 -1.187 2.691; H 1.934 -1.070 -1.288; H 2.361 -2.443 -0.240; H 3.180 -0.875 -0.019; H -1.538 0.228 2.528; H -2.370 -0.968 1.511; H -2.608 0.775 1.214"}}}, "run_times": ["r²SCAN single point on a molecule, to choose its spin, in VASP, 2 runs (23 to 46 atoms): 51 to 60 s each on 16 vCPUs (Intel Xeon).", "rev-vdW-DF2 relaxation of a crystal and its cell in VASP (184 atoms): 1,435 s on 16 vCPUs (AMD EPYC).", "rev-vdW-DF2 force constants of a crystal by finite differences in VASP, 28 runs (368 atoms): 1,963 to 3,747 s each on 32 vCPUs (AMD EPYC, Intel Xeon).", "phonons and free energies from the force constants, in Phonopy (184 atoms): 8 s on 4 vCPUs (AMD EPYC).", "single points on a crystal, up to r²SCAN+rVV10, in VASP (184 atoms): 968 s on 16 vCPUs (AMD EPYC).", "single points on a crystal, up to PBE0, in VASP (184 atoms): 8,470 s on 16 vCPUs (Intel Xeon).", "rev-vdW-DF2 single point on a molecule in its crystal's shape, in VASP (46 atoms): 166 s on 16 vCPUs (AMD EPYC).", "a search of a molecule's shapes, with the learned potential OrbMol-v2, 3 runs (23 to 46 atoms): 63 to 163 s each on 8 vCPUs (AMD EPYC, Intel Xeon).", "rev-vdW-DF2 relaxation of a molecule in VASP, 4 runs (23 to 46 atoms): 335 to 622 s each on 16 vCPUs (AMD EPYC).", "rev-vdW-DF2 force constants of a molecule by finite differences in VASP, 10 runs (23 to 46 atoms): 1,293 to 2,509 s each on 16 vCPUs (AMD EPYC, Intel Xeon).", "single points on a molecule, up to r²SCAN+rVV10, in VASP, 2 runs (23 to 46 atoms): 176 to 738 s each on 16 vCPUs (AMD EPYC).", "single points on a molecule, up to PBE0, in VASP, 2 runs (23 to 46 atoms): 82 to 457 s each on 16 vCPUs (AMD EPYC)."]}